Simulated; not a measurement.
{"formula": "Cu2CdGeSe4", "space_group": "Pc", "property": "Seebeck coefficient against doping and temperature", "of": {"carriers": "holes"}, "method": {"name": "Boltzmann equation at a constant relaxation time, on HSE06's bands with spin–orbit coupling, as our own script fitted them to its levels and r²SCAN's", "program": "The DFT code and BoltzTraP2 26.3.1", "known_error": "In our tests on 16 doped crystals with gaps under 1 eV in r²SCAN, it missed 66 measured coefficients by 20 μV/K in the median, and nine in ten by under 70."}, "notes": ["BoltzTraP2 interpolated the bands from 134 k-points that symmetry leaves distinct, and misses further points near the edges by about 2 meV.", "Each mass is that of one parabolic band with as many holes and the same conductivity or Seebeck coefficient. Those are of the holes alone, and count the undoped crystal's own among them.", "The values without an axis are for grains of all orientations side by side. In so low a symmetry the axes are the conductivity's principal ones, which are found anew at each doping and temperature.", "While one sign of carrier conducts, the coefficient depends on how the relaxation time changes with energy, and not on its length. The second set of values has scattering in proportion to the density of states, which in doped crystals missed measurements by more, nearly always falling short, and sometimes had the wrong sign.", "Doping only moves the Fermi level in the static crystal's bands, which is crude at 10²¹ per cm³. Phonon drag and polarons are left out, and whether the crystal can be so doped or so heated isn't calculated.", "The remaining notes are on the crystal's structure and ground state.", "r²SCAN puts Cu's and Ag's filled d levels too high, so such a compound's gap is typically 0.6 to 1.1 eV too narrow, and can close."], "caution": "Some of these results are doubtful; see the notes after them.", "values": {"net_doping_per_cm3": [1e+18, 1e+19, 1e+20, 1e+21], "seebeck_coefficient_microvolt_per_K": {"300 K": [429, 242, 112, 45], "600 K": [567, 373, 201, 84], "900 K": [552, 450, 265, 116]}, "seebeck_coefficient_with_scattering_by_density_of_states_microvolt_per_K": {"300 K": [338, 155, 43, 13], "600 K": [461, 269, 108, 28], "900 K": [-195, 325, 164, 45]}, "seebeck_coefficient_by_axis_microvolt_per_K": {"best conducting": {"300 K": [406, 219, 95, 43], "600 K": [542, 348, 182, 77], "900 K": [546, 429, 246, 106]}, "second": {"300 K": [450, 264, 126, 43], "600 K": [586, 391, 213, 96], "900 K": [558, 460, 272, 130]}, "third": {"300 K": [476, 284, 127, 51], "600 K": [598, 401, 220, 81], "900 K": [557, 474, 285, 114]}}, "conductivity_over_relaxation_time_1e18_per_ohm_m_s": {"300 K": [0.046, 0.43, 3.2, 25], "600 K": [0.033, 0.33, 3.0, 24], "900 K": [0.031, 0.28, 2.7, 22]}, "conductivity_over_relaxation_time_by_axis_1e18_per_ohm_m_s": {"best conducting": {"300 K": [0.082, 0.74, 4.5, 28], "600 K": [0.049, 0.47, 3.9, 27], "900 K": [0.04, 0.37, 3.4, 25]}, "second": {"300 K": [0.031, 0.3, 2.7, 23], "600 K": [0.027, 0.27, 2.6, 23], "900 K": [0.027, 0.25, 2.4, 22]}, "third": {"300 K": [0.025, 0.25, 2.5, 23], "600 K": [0.024, 0.24, 2.4, 22], "900 K": [0.026, 0.23, 2.3, 21]}}, "undoped_seebeck_coefficient_microvolt_per_K": {"600 K": -549, "900 K": -372}, "undoped_seebeck_coefficient_with_scattering_by_density_of_states_microvolt_per_K": {"600 K": -720, "900 K": -477}, "undoped_seebeck_coefficient_by_axis_microvolt_per_K": {"best conducting": {"600 K": -479, "900 K": -351}, "second": {"600 K": -606, "900 K": -395}, "third": {"600 K": -574, "900 K": -373}}, "undoped_conductivity_over_relaxation_time_1e18_per_ohm_m_s": {"600 K": 0.00075, "900 K": 0.022}, "undoped_conductivity_over_relaxation_time_by_axis_1e18_per_ohm_m_s": {"best conducting": {"600 K": 0.00085, "900 K": 0.025}, "second": {"600 K": 0.00072, "900 K": 0.022}, "third": {"600 K": 0.00069, "900 K": 0.02}}, "undoped_carriers_of_each_sign_per_cm3": {"600 K": 3000000000000000.0, "900 K": 1.1e+17}, "fermi_level_below_the_valence_band_top_eV": {"300 K": [-0.06, 0.0, 0.09, 0.31], "600 K": [-0.2, -0.08, 0.06, 0.3], "900 K": [-0.37, -0.19, 0.0, 0.27]}, "conductivity_mass_in_electron_masses": {"300 K": [0.61, 0.66, 0.88, 1.1], "600 K": [0.85, 0.86, 0.95, 1.2], "900 K": [0.99, 1.0, 1.0, 1.3]}, "seebeck_mass_in_electron_masses": {"300 K": [0.61, 0.64, 0.89, 1.5], "600 K": [0.89, 0.91, 1.0, 1.5], "900 K": [1.1, 1.1, 1.2, 1.4]}, "highest_power_factor_over_relaxation_time_1e10_W_per_m_K2_s": {"300 K": 5.1, "600 K": 17, "900 K": 31}, "doping_at_that_power_factor_per_cm3": {"300 K": 1e+21, "600 K": 8e+20, "900 K": 8e+20}, "seebeck_coefficient_at_that_power_factor_microvolt_per_K": {"300 K": 45, "600 K": 96, "900 K": 129}, "with_a_coefficient_of_at_least_100_microvolt_per_K": {"highest_power_factor_over_relaxation_time_1e10_W_per_m_K2_s": {"300 K": 4.2, "600 K": 17}, "doping_at_that_power_factor_per_cm3": {"300 K": 1e+20, "600 K": 7e+20}, "seebeck_coefficient_at_that_power_factor_microvolt_per_K": {"300 K": 100, "600 K": 100}}, "gap_of_these_bands_eV": 0.85}, "structure": {"cell": {"a": 6.636, "b": 6.988, "c": 10.376, "beta": 129.68}, "sites": [["Cu", "2a", 0, 0.1574, 0], ["Cu", "2a", 0.2585, 0.324, 0.7512], ["Cd", "2a", 0.7529, 0.3286, 0.245], ["Ge", "2a", 0.5, 0.1695, 0.4981], ["Se", "2a", 0.1561, 0.3433, 0.2482], ["Se", "2a", 0.3455, 0.1467, 0.9813], ["Se", "2a", 0.6188, 0.314, 0.7494], ["Se", "2a", 0.8792, 0.1614, 0.5159]], "relaxed_in": "r²SCAN", "starting_structure": "a calculated one from the Materials Project"}, "ground_state": {"method": "r²SCAN", "program": "dft", "energy_above_hull_meV_per_atom": 15, "magnetic_order": "none"}, "notes_on_the_results": {"notes": ["The bands are r²SCAN's, corrected by a fit to HSE06's own levels at 48 k-points. Near the edges the fit misses a point that is left out of it by about 8 meV, on average.", "The bands have a gap of 0.85 eV, against a gap of 0.16 eV in r²SCAN with spin–orbit coupling. HSE06 was made self-consistent on a thin k-mesh, which can widen a narrow gap by about 0.05 eV.", "Within 0.3 eV of their top, the valence bands have maxima at Γ (one valley). Near the valence band's top the fit misses one of HSE06's own levels by 30 meV, so a valley there may be only the fit's, and the holes' masses and coefficients may be well off.", "The undoped crystal's own electrons and holes change the coefficient by 10 μV/K or more up to 10¹⁸ per cm³ at 900 K, and the second set's often at heavier doping and lower temperature too. Those values hang on the gap, and on giving electrons and holes the same relaxation time.", "The undoped values hang on the gap, and the coefficient above all on the assumption that electrons and holes have the same relaxation time. At 600 K they hold only for a perfect crystal, since a real one's defects can outnumber so few carriers. At 300 K the gap is too wide for the sums to give them.", "The highest power factor is sought among the dopings of 10¹⁷ to 10²¹ per cm³ that give the coefficient the carriers' own sign, and leave the Fermi level within 0.5 eV of the gap. At 300 K it is still rising at one of those limits. At 300 and 600 K its coefficient is under 100 μV/K in size, so the carriers' own conduction of heat would leave a poor thermoelectric.", "The remaining notes are on the crystal's structure and ground state.", "Another structure of this formula, one from the Materials Project in space group I-42m, lies 12 meV per atom below the crystal."]}, "run_times": {"this_property": ["r²SCAN+SOC single point with band energies, 9 runs (16 atoms, 54 k-points): from 25 s (bands at 9 k-points) to 2.7 min (bands at 12 k-points) on 16 vCPUs, summing to 12 min.", "Gaussian-process model of a hybrid's correction to the bands, 4 runs: 1 to 4 s each on 4 vCPUs (Intel Xeon), summing to 8 s.", "HSE06+SOC single point with band energies, 7 runs (16 atoms, 12 k-points, bands at 6 k-points, light settings): 2.9 to 4.3 min each on 32 vCPUs (Intel Xeon), summing to 25 min.", "BoltzTraP2, band interpolation and Boltzmann transport (16 atoms, 16 bands, 134 irreducible k-points): 18 s on 4 vCPUs (Intel Xeon).", "BoltzTraP2, band interpolation and search for valleys (16 atoms, 16 bands, 134 irreducible k-points): 12 s on 4 vCPUs (Intel Xeon).", "Together these used 16 vCPU-hours."]}}